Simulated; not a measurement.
{"title": "Co-reactant's ligand exchange, on α-cristobalite SiO₂(101) with 4.9 single silanols per nm²: first HfCl₄ binds at O–H and loses Cl as HCl; and in this step N₂H₄ replaces the grafted group's Cl with NHNH₂, releasing HCl", "sort": "co-reactant's ligand exchange", "process": "Steps of this sort occur in a co-reactant's half-cycle of atomic layer deposition. These molecules and this surface are one of many combinations that were calculated for comparison, and need not be a working process.", "equation": "O–HfCl₃* + N₂H₄ → O–HfCl₂(NHNH₂)* + HCl", "notation": "A star marks what is bound to the surface. The atoms before a grafted atom count the surface's hydrogens that its ligands have taken, and it may be bonded to more.", "surface": "α-cristobalite SiO₂(101) with 4.9 single silanols per nm², carrying the product of O–H* + HfCl₄ → O–HfCl₃* + HCl. Its Hf atom is bonded to one O and one OH of the face's own", "molecules": ["HfCl₄, hafnium tetrachloride", "N₂H₄, hydrazine", "HCl, hydrogen chloride"], "series": [{"series": "on several surfaces: first HfCl₄ binds at X–H and loses Cl as HCl; and in this step N₂H₄ replaces the grafted group's Cl with NHNH₂, releasing HCl", "what_changes": "the surface", "here": "α-cristobalite SiO₂(101) with 4.9 single silanols per nm²"}, {"series": "on α-cristobalite SiO₂(101) with 4.9 single silanols per nm²: first MCl₄ binds at O–H and loses Cl as HCl; and in this step N₂H₄ replaces the grafted group's Cl with NHNH₂, releasing HCl", "what_changes": "the central atom M", "here": "Hf"}, {"series": "on α-cristobalite SiO₂(101) with 4.9 single silanols per nm²: first HfL₄ binds at O–H and loses L as HL; and in this step N₂H₄ replaces the grafted group's L with NHNH₂, releasing HL", "what_changes": "the ligand L", "here": "Cl"}, {"series": "on α-cristobalite SiO₂(101) with 4.9 single silanols per nm²: first HfCl₄ binds at O–H and loses Cl as HCl; and in this step HY replaces the grafted group's Cl with Y, releasing HCl", "what_changes": "the molecule HY", "here": "N₂H₄"}], "method": {"slab": "The slab was cut from the bulk crystal, with two sheets of tetrahedra. Its lowest layers are held at the bulk's places, and their cut bonds are capped with H. Its top was annealed with the learned potential PET-MAD-S 1.6, and r²SCAN+rVV10 then chose among several forms. The cell has r²SCAN+rVV10's own lattice constants. For this record DFT relaxed all but the 40 held atoms of the slab's 115 (HfSi₃₂H₁₅O₆₄Cl₃), in a periodic cell of 12.86 by 12.86 Å at 99° (1.63 nm²) that is 27.5 Å high.", "dft": "Plane-wave PAW DFT in our DFT code, with a cutoff of 540 eV (around which the plane waves fade out), the Γ point alone, Gaussian smearing of 0.01 eV and a dipole correction. Each gas is one molecule in a box, at the same cutoff. Structures were converged on r²SCAN+rVV10's own forces, to 0.03 eV/Å unless a doubt says otherwise, by our optimiser, in which a learned potential only chooses the next point. Each energy is then a single point with a search for lower electronic states, magnetic ones included. The values in HSE06-D3(BJ), rev-vdW-DF2, RPBE and ωB97M-V are such single points on r²SCAN+rVV10's structures, and not those methods' own minima or saddles. RPBE has no dispersion term, so can put a state that dispersion binds, as it does a large adsorbed molecule, far too high.", "search": "Paths were searched with the potential PET-MAD (PET-MAD-S 1.6, learned from r²SCAN without spin), with D3(BJ) added. From 8 choices of reacting atoms it relaxed 223 poses with the bonds half made, tried to climb from 34 of them to saddles, and drove the bonds from 20 other starts, and found 13 paths, repeats included. The choices were of these sorts: at the grafted Hf, with the molecule's hydrogen going straight to the Cl; at the grafted Hf, with the molecule's proton passed on by an OH bonded to one Si; at the grafted Hf, with the molecule's proton passed on by an OH bonded to one Hf and one Si. A second learned potential made 165 further searches for saddles and relaxed 200 poses of the adsorbed gas. 4 of the lowest paths were then tried in DFT. The record gives one that runs downhill from the gas if there is one, and otherwise the lowest, preferring those without side reactions. Each saddle has a negative curvature in DFT, and was followed down on both sides. A lower path, or another reaction altogether, may exist. Any barrier between the gas and the path's start wasn't searched for in DFT.", "zero_point_terms": "They are harmonic, from the vibrations of 14 atoms at and around the reacting bonds, with all the others held. Each is for r²SCAN+rVV10's own states, and needn't suit a method whose value is between others.", "warnings": "The optimiser's points go through the program's interface for dynamics, which can warn of a trajectory's energy whenever the search jumps to an unrelated structure. A real change of electronic state at a given structure shows against its single point, and is then listed as a doubt."}, "known_errors": ["This sort of step missed our check against measurements. Against 4 measured apparent activation energies, of silanes with silica's OH and of water with Al–CH₃, with zero-point terms added, r²SCAN+rVV10 was off by 0.27 eV on average (31% of their mean size), and too low in 2. On the same structures the error was 0.26 eV (30%) in HSE06-D3(BJ), 0.28 eV (33%) in rev-vdW-DF2, 0.48 eV (56%) in RPBE. Of 5 differences over 0.3 eV between those cases, r²SCAN+rVV10 had the right sign in 3, and was off by 0.45 eV (55%) on average. One reference was measured in supercritical CO₂, and one is our slope through two measured rates. No barrier of a metal precursor, or on a nitride, was checked. As a rough test of energies, one molecule's ligand exchanges in r²SCAN+rVV10 released this share of a whole cycle's measured heat, which includes the film's condensation: 72% for Al₂O₃.", "In 97 random steps of this kind, searched with one potential, a second search with twice the tries found a path more than 0.1 eV lower, or one with no barrier, in 16, where barriers averaged 0.9 eV. Three slower ones hadn't ended, and neither search can find a mechanism that wasn't among its routes.", "On our structures, mostly of non-metals, VASP's single points repeated 133 of r²SCAN+rVV10's barriers to 0.008 eV on average (1% of their mean size), and 159 reaction energies to 0.012 eV (1%). A finer k-mesh moved such values by under 0.01 eV on average (under 1%), and by 0.17 eV at most.", "Energies are electronic ones, extrapolated to no smearing, with no zero-point, thermal or entropy terms and no spin–orbit coupling. They hold for this slab and coverage, and the slab's size wasn't varied for this case."], "doubts": ["Some of these results are doubtful; see the notes after them."], "reacting_bonds": {"site_and_mechanism": "at the grafted Hf, with the molecule's proton passed on by an OH bonded to one Hf and one Si", "bonds_to_form": ["Hf112–N116", "H118–O104", "H108–Cl115"], "bonds_to_break": ["N116–H118", "O104–H108"], "bonds_free_to_break_or_stay": ["Hf112–Cl115"]}, "outcome": "One saddle was found on the path. The path's largest rise is from the adsorbed complex to the products apart.", "values": [{"quantity": "barrier", "definition": "The energy of the saddle less that of the adsorbed complex. The path itself starts 0.12 eV above the latter, and no barrier between those two was calculated.", "eV": {"r²SCAN+rVV10": 1.67, "HSE06-D3(BJ)": 1.55, "rev-vdW-DF2": 1.46, "RPBE": 1.13, "ωB97M-V": 1.75}, "agreement": "The slab's 4 methods with dispersion span 0.29 eV, or 17% of r²SCAN+rVV10's value.", "zero_point_term_to_add_eV": {"r²SCAN+rVV10": -0.17}}, {"quantity": "saddle's energy from the gas", "definition": "The energy of the saddle less that of the reactants apart. It's negative where the saddle lies below the gas's level.", "eV": {"r²SCAN+rVV10": 0.21, "HSE06-D3(BJ)": 0.16, "rev-vdW-DF2": 0.12, "RPBE": 0.43, "ωB97M-V": 0.37}, "agreement": "The slab's 4 methods with dispersion agree on the sign, and span 0.25 eV, or 119% of r²SCAN+rVV10's value. RPBE, without dispersion, has the same sign as r²SCAN+rVV10.", "zero_point_term_to_add_eV": {"r²SCAN+rVV10": -0.07}}, {"quantity": "reverse barrier", "definition": "The energy of the saddle less that of the path's end.", "eV": {"r²SCAN+rVV10": 0.01, "HSE06-D3(BJ)": 0.02, "rev-vdW-DF2": 0.01, "RPBE": 0.02, "ωB97M-V": 0.06}, "agreement": "The slab's 4 methods with dispersion span 0.05 eV.", "zero_point_term_to_add_eV": {"r²SCAN+rVV10": -0.01}}, {"quantity": "largest rise", "definition": "Each method's own largest rise from one state to a later one, between the reactants and the products, among the states that it calculated. In r²SCAN+rVV10 it's from the adsorbed complex to the products apart.", "eV": {"r²SCAN+rVV10": 2.0, "HSE06-D3(BJ)": 1.89, "rev-vdW-DF2": 1.76, "RPBE": 1.13, "ωB97M-V": 1.98}, "agreement": "The slab's 4 methods with dispersion span 0.24 eV, or 12% of r²SCAN+rVV10's value.", "zero_point_term_to_add_eV": {"r²SCAN+rVV10": -0.22}}, {"quantity": "adsorption energy", "definition": "The energy of the adsorbed complex less that of the reactants apart. It's negative where the gas binds, before it reacts. Only places near the reacting sites were searched.", "eV": {"r²SCAN+rVV10": -1.46, "HSE06-D3(BJ)": -1.38, "rev-vdW-DF2": -1.34, "RPBE": -0.7, "ωB97M-V": -1.38}, "agreement": "The slab's 4 methods with dispersion agree on the sign, and span 0.12 eV, or 8% of r²SCAN+rVV10's value. RPBE, without dispersion, has the same sign as r²SCAN+rVV10.", "zero_point_term_to_add_eV": {"r²SCAN+rVV10": 0.1}}, {"quantity": "reaction energy", "definition": "The energy of the products apart less that of the reactants apart. It's negative where the step releases energy. The surface after was relaxed from this path's end, and may not be in its lowest form.", "eV": {"r²SCAN+rVV10": 0.54, "HSE06-D3(BJ)": 0.51, "rev-vdW-DF2": 0.42, "RPBE": 0.42, "ωB97M-V": 0.6}, "agreement": "The slab's 4 methods with dispersion agree on the sign, and span 0.18 eV, or 33% of r²SCAN+rVV10's value. RPBE, without dispersion, has the same sign as r²SCAN+rVV10.", "zero_point_term_to_add_eV": {"r²SCAN+rVV10": -0.12}}, {"quantity": "reaction energy to the lowest product found", "definition": "The same equation's energy, to the lowest product of a separate search over sites and conformers, which a learned potential proposed and DFT relaxed. No path to that product was calculated. This case's series take this value. Its route or site, before it relaxed: at the grafted Hf, with the molecule's proton passed on by an OH bonded to one Si. In it O105 is bonded to H118 and Si82; Hf112 is bonded to O98, N116, N117, Cl113, O104 and Cl114; N116 is bonded to H119, N117 and Hf112; H118 is bonded to O105. It's the lower of the two in r²SCAN+rVV10, but in RPBE the product of the plain reaction energy lies lower.", "eV": {"r²SCAN+rVV10": 0.31, "HSE06-D3(BJ)": 0.38, "rev-vdW-DF2": 0.31, "RPBE": 0.54, "ωB97M-V": 0.32}, "agreement": "The slab's 4 methods with dispersion agree on the sign, and span 0.07 eV, or 23% of r²SCAN+rVV10's value. RPBE, without dispersion, has the same sign as r²SCAN+rVV10."}, {"quantity": "reaction energy before anything leaves", "definition": "The energy of the path's end less that of the reactants apart.", "eV": {"r²SCAN+rVV10": 0.19, "HSE06-D3(BJ)": 0.14, "rev-vdW-DF2": 0.11, "RPBE": 0.42, "ωB97M-V": 0.31}, "agreement": "The slab's 4 methods with dispersion agree on the sign, and span 0.20 eV, or 105% of r²SCAN+rVV10's value. RPBE, without dispersion, has the same sign as r²SCAN+rVV10.", "zero_point_term_to_add_eV": {"r²SCAN+rVV10": -0.06}}, {"quantity": "desorption energy of what leaves", "definition": "The energy of the products apart less that of the path's end. It includes the surface's relaxation afterwards, and no barrier to it was searched for.", "eV": {"r²SCAN+rVV10": 0.35, "HSE06-D3(BJ)": 0.37, "rev-vdW-DF2": 0.32, "RPBE": 0.0, "ωB97M-V": 0.29}, "agreement": "The slab's 4 methods with dispersion agree on the sign, and span 0.08 eV, or 23% of r²SCAN+rVV10's value.", "zero_point_term_to_add_eV": {"r²SCAN+rVV10": -0.05}}], "rate_constants": {"about": "log₁₀ of rates in s⁻¹ over one saddle at one site, by harmonic transition-state theory. Each takes its method's energies, and r²SCAN+rVV10's quantum vibrations of the atoms that the zero-point terms cover, with those under 50 cm⁻¹ raised to that. The spread is that of the methods with dispersion. It isn't the whole error, since tunnelling, other paths, anharmonic motion and the other atoms' entropy are left out. None is given where a barrier is too low for the theory, or from a molecule that the method binds by under 3kT. They haven't been checked against measurements, and aren't rates of growth or etching.", "tables": [{"of": "From the gas over the saddle. It's for a free site and an ideal gas at 1 Torr, and holds while adsorbed molecules mostly desorb again. None is given where they would mostly fill the site. The products lie above this saddle, so the whole step can be far slower.", "rates": [{"celsius": 300, "log10_per_second": {"r²SCAN+rVV10": 0.2, "HSE06-D3(BJ)": 0.6, "rev-vdW-DF2": 1.0, "RPBE": -1.8, "ωB97M-V": -1.2}, "spread_in_decades": 2.2}, {"celsius": 400, "log10_per_second": {"r²SCAN+rVV10": 0.4, "HSE06-D3(BJ)": 0.7, "rev-vdW-DF2": 1.1, "RPBE": -1.3, "ωB97M-V": -0.8}, "spread_in_decades": 1.9}]}, {"of": "From the adsorbed complex over the saddle. The molecule can desorb instead, so this doesn't rank gases by how readily they react. The products lie above this saddle, so the whole step can be far slower.", "rates": [{"celsius": 100, "log10_per_second": {"r²SCAN+rVV10": -6.8, "HSE06-D3(BJ)": -5.2, "rev-vdW-DF2": -3.9, "RPBE": 0.4, "ωB97M-V": -7.9}, "spread_in_decades": 4.0}, {"celsius": 200, "log10_per_second": {"r²SCAN+rVV10": -2.4, "HSE06-D3(BJ)": -1.2, "rev-vdW-DF2": -0.2, "RPBE": 3.2, "ωB97M-V": -3.3}, "spread_in_decades": 3.1}, {"celsius": 300, "log10_per_second": {"r²SCAN+rVV10": 0.4, "HSE06-D3(BJ)": 1.5, "rev-vdW-DF2": 2.2, "RPBE": 5.1, "ωB97M-V": -0.3}, "spread_in_decades": 2.5}, {"celsius": 400, "log10_per_second": {"r²SCAN+rVV10": 2.4, "HSE06-D3(BJ)": 3.3, "rev-vdW-DF2": 4.0, "RPBE": 6.4, "ωB97M-V": 1.8}, "spread_in_decades": 2.2}]}, {"of": "Backwards from the path's end over the saddle. The molecule can desorb instead, so this doesn't rank gases by how readily they react.", "rates": [{"celsius": 100, "log10_per_second": {"r²SCAN+rVV10": null, "HSE06-D3(BJ)": null, "rev-vdW-DF2": null, "RPBE": null, "ωB97M-V": 11.4}}, {"celsius": 200, "log10_per_second": {"r²SCAN+rVV10": null, "HSE06-D3(BJ)": null, "rev-vdW-DF2": null, "RPBE": null, "ωB97M-V": 11.5}}, {"celsius": 300, "log10_per_second": {"r²SCAN+rVV10": null, "HSE06-D3(BJ)": null, "rev-vdW-DF2": null, "RPBE": null, "ωB97M-V": 11.6}}, {"celsius": 400, "log10_per_second": {"r²SCAN+rVV10": null, "HSE06-D3(BJ)": null, "rev-vdW-DF2": null, "RPBE": null, "ωB97M-V": 11.6}}]}]}, "states": {"about": "All of these are r²SCAN+rVV10's, unless a key names another method. An atom's number is its place in the cell, and a bonded neighbour is any atom within about 1.3 times the sum of the covalent radii, which at a saddle can be a mere contact. Energies count from the surface before the step, with any arriving gas far away. An imaginary wavenumber is from DFT's curvature along a direction that the optimiser's model gave, so its size is a lower limit. Stiff vibrations are the harmonic ones above 1300 cm⁻¹, of the atoms around the reacting bonds alone. A slab's gap and edges are those of the whole thin slab at its k-points, surface states and underside included, so they aren't the material's own. Where a molecule has no bound empty level, its LUMO is a state of its box. The dipole is the whole cell's, and is positive where its positive end is on top.", "in_order": [{"state": "the surface before the step", "is": "a minimum", "lengths_Å": {"H108–Cl115": 3.89, "O104–H108": 0.98, "Hf112–Cl115": 2.38}, "stiff_vibrations_per_cm": [3567], "bonded_neighbours_Å": {"O104": "H108 0.98, Si81 1.67, Hf112 2.35", "H108": "O104 0.98", "Hf112": "O98 1.92, O104 2.35, Cl113 2.33, Cl114 2.36, Cl115 2.38", "Cl115": "Hf112 2.38"}, "bader_charges_e": {"O104": -1.46, "H108": 0.65, "Hf112": 2.54, "Cl115": -0.65}, "gap_eV": {"r²SCAN+rVV10": 5.37, "HSE06-D3(BJ)": 6.35}, "band_edges_from_the_vacuum_eV": {"r²SCAN+rVV10": {"highest_filled": -8.23, "lowest_empty": -2.86}, "HSE06-D3(BJ)": {"highest_filled": -8.85, "lowest_empty": -2.5}}, "dipole_e_Å": -0.46}, {"state": "the arriving gas", "is": "a molecule of N₂H₄", "lengths_Å": {"N116–H118": 1.02}, "stiff_vibrations_per_cm": [1304, 1337, 1673, 1687, 3441, 3454, 3547, 3553], "bonded_neighbours_Å": {"N116": "H119 1.01, H118 1.02, N117 1.43", "H118": "N116 1.02"}, "bader_charges_e": {"N116": -0.69, "H118": 0.33}, "homo_lumo_gap_eV": {"r²SCAN+rVV10": 5.77, "HSE06-D3(BJ)": 6.32}}, {"state": "the adsorbed complex", "is": "a minimum off the path, the lowest that was found with the gas whole, which may lie at another site", "energy_eV": -1.46, "lengths_Å": {"N116–H118": 1.02, "N116–Hf112": 2.45, "N117–H108": 1.59}, "bonded_neighbours_Å": {"H108": "O104 1.03", "Hf112": "O98 1.93, O104 2.25, Cl113 2.35, Cl115 2.45, Cl114 2.45, N116 2.45", "N116": "H119 1.02, H118 1.02, N117 1.44, Hf112 2.45", "N117": "H121 1.02, H120 1.02, N116 1.44", "H118": "N116 1.02"}, "bader_charges_e": {"H108": 0.64, "Hf112": 2.59, "N116": -0.78, "N117": -0.73, "H118": 0.41, "sum over the atoms from the gas": 0.15}, "gap_eV": {"r²SCAN+rVV10": 5.12, "HSE06-D3(BJ)": 6.1}, "dipole_e_Å": 0.39}, {"state": "the path's start", "is": "a minimum", "energy_eV": -1.34, "lengths_Å": {"Hf112–N116": 2.3, "H118–O104": 1.88, "H108–Cl115": 2.19, "N116–H118": 1.02, "O104–H108": 0.97, "Hf112–Cl115": 2.49}, "other_bonds_since_the_reactants": "Hf112–N117 formed, and O104–Hf112 parted"}, {"state": "the saddle", "is": "a saddle", "energy_eV": 0.21, "lengths_Å": {"Hf112–N116": 2.05, "H118–O104": 1.01, "H108–Cl115": 1.34, "N116–H118": 1.69, "O104–H108": 1.61, "Hf112–Cl115": 4.31}, "angles_deg": {"H118–N116–Hf112": 116, "Cl115–Hf112–N116": 72, "N116–H118–O104": 173, "H108–O104–H118": 99, "O104–H108–Cl115": 174, "Hf112–Cl115–H108": 68}, "imaginary_wavenumber_per_cm": 24, "stiff_vibrations_per_cm": [1384, 1646, 2126, 2900, 3385, 3453, 3541], "bonded_neighbours_Å": {"O104": "H118 1.01, Si81 1.63", "H108": "Cl115 1.34", "Hf112": "O98 1.93, N116 2.05, N117 2.27, Cl114 2.33, Cl113 2.35", "Cl115": "H108 1.34", "N116": "H119 1.02, N117 1.45, Hf112 2.05", "H118": "O104 1.01"}, "bader_charges_e": {"O104": -1.47, "H108": 0.42, "Hf112": 2.5, "Cl115": -0.47, "N116": -0.93, "H118": 0.63}, "gap_eV": {"r²SCAN+rVV10": 5.17, "HSE06-D3(BJ)": 6.22}, "dipole_e_Å": 0.1, "other_bonds_since_the_reactants": "Hf112–N117 formed, and O104–Hf112 parted"}, {"state": "the path's end", "is": "a minimum", "energy_eV": 0.19, "lengths_Å": {"Hf112–N116": 2.03, "H118–O104": 0.99, "H108–Cl115": 1.32, "N116–H118": 1.78, "O104–H108": 1.78, "Hf112–Cl115": 4.84}, "stiff_vibrations_per_cm": [1383, 1653, 2456, 3169, 3369, 3451, 3539], "bonded_neighbours_Å": {"O104": "H118 0.99, Si81 1.62", "H108": "Cl115 1.32", "Hf112": "O98 1.93, N116 2.03, N117 2.28, Cl114 2.34, Cl113 2.35", "Cl115": "H108 1.32", "N116": "H119 1.02, N117 1.45, Hf112 2.03", "H118": "O104 0.99"}, "bader_charges_e": {"O104": -1.48, "H108": 0.39, "Hf112": 2.5, "Cl115": -0.41, "N116": -0.94, "H118": 0.63}, "gap_eV": {"r²SCAN+rVV10": 5.32, "HSE06-D3(BJ)": 6.37}, "dipole_e_Å": 0.13, "other_bonds_since_the_reactants": "Hf112–N117 formed, and O104–Hf112 parted"}, {"state": "the surface after the step", "is": "a minimum", "lengths_Å": {"Hf112–N116": 2.0, "H118–O104": 0.98, "N116–H118": 1.87}, "stiff_vibrations_per_cm": [1352, 1658, 3395, 3422, 3442, 3533], "bonded_neighbours_Å": {"O104": "H118 0.98, Si81 1.61", "Hf112": "O98 1.93, N116 2.00, N117 2.28, Cl114 2.34, Cl113 2.37", "N116": "H119 1.02, N117 1.44, Hf112 2.00", "H118": "O104 0.98"}, "bader_charges_e": {"O104": -1.48, "Hf112": 2.5, "N116": -0.93, "H118": 0.62}, "gap_eV": {"r²SCAN+rVV10": 5.44, "HSE06-D3(BJ)": 6.5}, "band_edges_from_the_vacuum_eV": {"r²SCAN+rVV10": {"highest_filled": -7.1, "lowest_empty": -1.66}, "HSE06-D3(BJ)": {"highest_filled": -7.81, "lowest_empty": -1.31}}, "dipole_e_Å": 0.21, "other_bonds_since_the_reactants": "Hf112–N117 formed, and O104–Hf112 parted"}, {"state": "the leaving gas", "is": "a molecule of HCl", "lengths_Å": {"H108–Cl115": 1.28}, "stiff_vibrations_per_cm": [2971], "bonded_neighbours_Å": {"H108": "Cl115 1.28", "Cl115": "H108 1.28"}, "bader_charges_e": {"H108": 0.29, "Cl115": -0.29}, "homo_lumo_gap_eV": {"r²SCAN+rVV10": 7.77, "HSE06-D3(BJ)": 8.29}}]}, "structures": {"about": "Positions in Å of the reacting groups and the atoms that hold them, with the vacuum along +z. The slab is periodic in its plane, so two bonded atoms may be printed a cell apart. The minima and saddles are r²SCAN+rVV10's.", "the path's start": "Si81 5.14 12.31 12.80; O98 1.11 11.19 13.81; O104 4.97 11.68 14.29; H108 4.49 12.27 14.90; Hf112 1.25 10.88 15.69; Cl113 -0.58 12.03 16.63; Cl114 0.34 8.68 15.86; Cl115 2.79 12.78 16.19; N116 3.23 9.74 15.43; N117 2.97 9.82 16.86; H118 4.06 10.28 15.16; H119 3.38 8.78 15.12; H120 3.74 10.28 17.34; H121 2.81 8.89 17.23", "the saddle": "Si81 5.13 12.33 12.81; O98 1.10 11.10 13.86; O104 5.00 11.82 14.35; H108 4.43 13.05 15.23; Hf112 1.42 10.43 15.64; Cl113 0.82 12.19 17.09; Cl114 0.15 8.51 15.91; Cl115 3.82 14.00 15.95; N116 3.38 9.91 15.31; N117 3.32 9.87 16.76; H118 4.36 11.10 14.64; H119 3.92 9.14 14.91; H120 3.97 10.51 17.20; H121 3.43 8.94 17.15", "the path's end": "Si81 5.12 12.33 12.82; O98 1.14 11.10 13.86; O104 5.00 11.85 14.37; H108 4.53 13.35 15.21; Hf112 1.49 10.47 15.65; Cl113 1.39 12.38 17.02; Cl114 0.00 8.72 16.06; Cl115 4.13 14.53 15.63; N116 3.37 9.80 15.28; N117 3.30 9.57 16.70; H118 4.37 11.14 14.66; H119 3.93 9.11 14.78; H120 4.02 10.06 17.22; H121 3.30 8.58 16.94"}, "notes_on_the_results": {"doubts": ["At the saddle none of the step's own bonds is clearly forming or breaking: each is either well beyond a bond's length or little changed by the unstable mode, in which Cl115 moves most. So it's either a very loose saddle or that of another motion on the way, such as a group's turning. Values that rest on it are this path's, and a better path may lie lower."]}, "run_times": ["search for the lowest product with the learned potential PET-MAD and D3(BJ), 2 runs (117 to 121 atoms): 749 to 782 s each on 16 vCPUs (AMD EPYC).", "first guesses at the step's saddles with the learned potential PET-MAD and D3(BJ), 2 runs (117 to 121 atoms): 248 to 359 s each on 16 vCPUs (AMD EPYC, Intel Xeon).", "relaxations with a learned potential, and not DFT, 3 runs (115 to 121 atoms): 38 to 51 s each on one shared H100.", "checks of the proposed structures with the learned potential PET-MAD and D3(BJ), 3 runs (117 to 121 atoms): 31 to 688 s each on 8 vCPUs (AMD EPYC, Intel Xeon).", "r²SCAN+rVV10 relaxation in our DFT code, with the learned potential PET-MAD choosing the steps, 15 runs (112 to 121 atoms): 25 to 205 s each on 16 vCPUs (AMD EPYC, Intel Xeon).", "r²SCAN+rVV10 single point in our DFT code, with a search for lower electronic states, 18 runs (112 to 121 atoms): 40 to 165 s each on 16 vCPUs (AMD EPYC, Intel Xeon).", "r²SCAN+rVV10 relaxation of a molecule in our DFT code, with the learned potential PET-MAD choosing the steps, 3 runs (2 to 6 atoms): 17 to 19 s each on 8 vCPUs (AMD EPYC).", "r²SCAN+rVV10 single point of a molecule in our DFT code, with a search for lower electronic states, 3 runs (2 to 6 atoms): 12 to 31 s each on 8 vCPUs (AMD EPYC).", "search for the step's paths with the learned potential PET-MAD and D3(BJ) (121 atoms): 6,156 s on 16 vCPUs (AMD EPYC).", "searches for saddles and their ends with a learned potential, and not DFT, 3 runs (121 atoms): 60 to 354 s each on one shared H100.", "turning groups about their bonds, with no energies: 3 s on 4 vCPUs (AMD EPYC).", "r²SCAN+rVV10 search for saddles and their ends in our DFT code, with the learned potential PET-MAD choosing the steps (121 atoms): 2,451 s on 16 vCPUs (AMD EPYC).", "rev-vdW-DF2 single point in our DFT code, with a search for lower electronic states, 2 runs (115 to 119 atoms): 44 to 46 s each on 16 vCPUs (AMD EPYC).", "RPBE single point in our DFT code, with a search for lower electronic states, 2 runs (115 to 119 atoms): 41 to 42 s each on 16 vCPUs (AMD EPYC, Intel Xeon).", "HSE06-D3(BJ) single point in our DFT code, with a search for lower electronic states, 2 runs (115 to 119 atoms): 15 to 17 s each on one H200.", "ωB97M-V single point in our DFT code, with a search for lower electronic states, 2 runs (115 to 119 atoms): 38 to 39 s each on one H200.", "rev-vdW-DF2 single point of a molecule in our DFT code, with a search for lower electronic states, 2 runs (2 to 6 atoms): 16 to 17 s each on 8 vCPUs (AMD EPYC, Intel Xeon).", "RPBE single point of a molecule in our DFT code, with a search for lower electronic states, 2 runs (2 to 6 atoms): 9 to 12 s each on 8 vCPUs (AMD EPYC).", "HSE06-D3(BJ) single point of a molecule in our DFT code, with a search for lower electronic states, 2 runs (2 to 6 atoms): 16 to 21 s each on 8 vCPUs (AMD EPYC).", "ωB97M-V single point of a molecule in our DFT code, with a search for lower electronic states, 2 runs (2 to 6 atoms): 37 to 62 s each on 8 vCPUs (AMD EPYC).", "rev-vdW-DF2 single points on 4 structures in our DFT code, with a search for lower electronic states (121 atoms): 226 s on 16 vCPUs (AMD EPYC).", "RPBE single points on 4 structures in our DFT code, with a search for lower electronic states (121 atoms): 198 s on 16 vCPUs (Intel Xeon).", "HSE06-D3(BJ) single points on 4 structures in our DFT code, with a search for lower electronic states (121 atoms): 77 s on one H200.", "ωB97M-V single points on 4 structures in our DFT code, with a search for lower electronic states (121 atoms): 149 s on one H200.", "r²SCAN+rVV10 force constants by finite differences in our DFT code, 5 runs (115 to 121 atoms): 459 to 1,218 s each on 16 vCPUs (AMD EPYC).", "r²SCAN+rVV10 force constants by finite differences in our DFT code, 2 runs (2 to 6 atoms): 20 to 100 s each on 8 vCPUs (AMD EPYC)."]}